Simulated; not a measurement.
{"formula": "SrAgScSe3", "space_group": "P2_1/m", "property": "electric field gradients and quadrupole couplings", "method": {"name": "r²SCAN", "program": "dft", "known_error": "In our tests on 74 crystals, 83 quadrupole couplings of various elements lay typically 10% from the measured ones, and within 25% four times in five, though small ones can be far off."}, "notes": ["The gradients are for atoms at rest. Vzz is the tensor's principal value of largest size. A coupling is the size of eQVzz/h, for the isotope's tabulated quadrupole moment Q (Stone, IAEA, INDC(NDS)-0833, 2021). A site's number counts its element's sites in the structure's order.", "The remaining notes are on the crystal's structure and ground state.", "r²SCAN puts Cu's and Ag's filled d levels too high, so such a compound's gap is typically 0.6 to 1.1 eV too narrow, and can close."], "caution": "Some of these results are doubtful; see the notes after them.", "structure": {"cell": {"a": 8.125, "b": 4.069, "c": 9.232, "beta": 105.75}, "sites": [["Ag", "2e", 0.0919, 0.25, 0.089], ["Sr", "2e", 0.212, 0.25, 0.7521], ["Sc", "2e", 0.6774, 0.25, 0.6604], ["Se", "2e", 0.1021, 0.25, 0.3728], ["Se", "2e", 0.5551, 0.25, 0.3545], ["Se", "2e", 0.7231, 0.25, 0.9675]], "relaxed_in": "r²SCAN", "starting_structure": "a calculated one from the Alexandria database"}, "values": {"sites": {"Ag": {"Vzz_1e21_V_per_m2": 3.6, "asymmetry": 0.1}, "Sr": {"Vzz_1e21_V_per_m2": 1.82, "asymmetry": 0.59, "isotope": "87Sr", "quadrupole_coupling_size_MHz": 13.4, "highest_NQR_line_MHz": 2.17}, "Sc": {"Vzz_1e21_V_per_m2": -1.24, "asymmetry": 0.74, "Vzz_axis": "at 26° to its shortest bond (to Se)", "isotope": "45Sc", "quadrupole_coupling_size_MHz": 6.58, "highest_NQR_line_MHz": 1.33}, "Se1": {"Vzz_1e21_V_per_m2": 7.7, "asymmetry": 0.57}, "Se2": {"Vzz_1e21_V_per_m2": -3.07, "asymmetry": 0.87}, "Se3": {"Vzz_1e21_V_per_m2": 13.6, "asymmetry": 0.34}}}, "ground_state": {"method": "r²SCAN", "program": "dft", "energy_above_hull_meV_per_atom": 18, "magnetic_order": "none"}, "notes_on_the_results": {"notes": ["Where the asymmetry is near 1, Vzz's sign and axis say little."]}, "run_times": {"this_property": ["r²SCAN single point with electric field gradients (12 atoms, 144 k-points): 24 s on 4 vCPUs (AMD EPYC)."]}}